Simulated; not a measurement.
{"formula": "CrCo2Ru", "space_group": "P4/mmm", "property": "Bader charges", "method": {"name": "r²SCAN, with Bader's analysis of the density", "program": "our DFT code", "known_error": "In our tests on over 100 crystals, our DFT code's and VASP's mean charges of an element differed by 0.01 e in the median, and by about 0.3 e at most, in perchlorates, where our DFT code's match a calculation with all the electrons."}, "notes": ["A Bader charge is not an oxidation state: in a salt it's usually smaller, and in an alloy it also counts how the atoms share the space.", "Our own script averages the atoms' charges, and gives any maximum of the density on a bond between two like atoms of a non-metal or metalloid to those atoms.", "Electrons between the atoms, as in an electride, count as an atom's unless the density has a maximum there.", "The remaining notes are on the crystal's structure and ground state.", "r²SCAN puts the magnetic metals Cr, Fe and Co too low in energy beside many of their compounds, so one that has been made can seem unstable, most of all where that element is among its competing phases.", "r²SCAN can give a metal moments that are too large, or that the real one lacks, and can choose the wrong order."], "caution": "The crystal's structure or ground state is in some doubt; see the notes after the results.", "values": {"mean_charges_e": {"Cr": 0.77, "Co": -0.1, "Ru": -0.58}, "mean_basin_volumes_Å3": {"Cr": 10.0, "Co": 11.6, "Ru": 15.8}}, "structure": {"cell": {"a": 3.603, "c": 3.763}, "sites": [["Cr", "1a", 0, 0, 0], ["Co", "2e", 0, 0.5, 0.5], ["Ru", "1c", 0.5, 0.5, 0]], "relaxed_in": "r²SCAN", "starting_structure": "a calculated one from the Alexandria database"}, "ground_state": {"method": "r²SCAN", "program": "our DFT code", "energy_above_hull_meV_per_atom": 97, "magnetic_order": "ferrimagnetic"}, "notes_on_the_results": {"notes": ["The remaining notes are on the crystal's structure and ground state.", "The ground state leaves out spin–orbit coupling, which is strong on Ru, and can change or remove the moments, and with them the order and any gap."]}, "run_times": {"this_property": ["Our DFT code, r²SCAN single point with Bader charges (4 atoms, 4,056 k-points, spin-polarised): 99 s on 4 vCPUs (AMD EPYC)."]}}